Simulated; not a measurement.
{"formula": "SrCrN2", "space_group": "P2_1/c", "property": "magnetic ground state among collinear orders", "method": {"name": "r²SCAN", "program": "dft", "known_error": "On insulators without a U in our tests, it told rightly whether a magnet has a net moment or is an antiferromagnet in 124 of 135, missed measured ordered moments by 0.4 μB on average, and gave an order to 9 of 22 that really have none. Its competing phases and elements may have used any of our builds. Put on one zero, their energies agreed within 0.13 meV per atom in nine of ten, but about one magnetic run in fifty ended in another state."}, "notes": ["The moments are spins alone, and a site's is that within a sphere whose radius is about 0.4 of its atom's shortest bond.", "A label such as N1 counts that element's sites, in the structure's order."], "caution": "Some of these results are doubtful; see the notes after them.", "values": {"magnetic_order": "antiferromagnetic", "kind_of_order_is_decided_in_this_method": true, "net_moment_μB_per_formula_unit": 0.0, "site_moments_μB": {"Cr": [1.14, -1.14], "N1": [0.11, -0.11]}, "list_of_orders": [{"order": "the ground state's order (spins opposed in all of the Cr–Cr pairs at 2.45 Å, none at 3.31 Å and all at 5.59 Å)", "energy_meV_per_magnetic_atom": -237}, {"order": "spins opposed in all of the Cr–Cr pairs at 2.45 Å, none at 3.31 Å and half at 5.59 Å", "energy_meV_per_magnetic_atom": -236}, {"order": "spins opposed in all of the Cr–Cr pairs at 2.45 Å, all at 3.31 Å and all at 5.59 Å", "energy_meV_per_magnetic_atom": -141}, {"order": "spins opposed in none of the Cr–Cr pairs at 2.45 Å, all at 3.31 Å and none at 5.59 Å (0.2 μB on Cr)", "energy_meV_per_magnetic_atom": -50}, {"order": "parallel spins (1.6 μB on Cr)", "energy_meV_per_magnetic_atom": 0}]}, "structure": {"cell": {"a": 6.003, "b": 7.542, "c": 5.708, "beta": 113.14}, "sites": [["Sr", "4e", 0.1633, 0.0817, 0.3193], ["Cr", "4e", 0.3937, 0.6388, 0.4145], ["N", "4e", 0.2938, 0.7043, 0.088], ["N", "4e", 0.2727, 0.0862, 0.9246]], "relaxed_in": "r²SCAN", "starting_structure": "a calculated one from the Materials Project"}, "ground_state": {"method": "r²SCAN", "program": "dft", "energy_above_hull_meV_per_atom": 82}, "notes_on_the_results": {"notes": ["By their coarse meshes of k-points, the list's energies can be several meV off.", "Spins are opposed in all of the Cr–Cr pairs at 2.45 Å and in none at 3.31 Å. The spins form alternating (100) layers, 1.2 to 4.3 Å apart.", "This is the lowest state found from 26 collinear starts. The list's distances and energies, per Cr, are from rougher runs with fewer k-points, on one structure close to the final one. With the two compared states relaxed and with the full k-points, this state lies 102 meV per Cr below parallel spins. The list leaves out further states, from +3.1 up.", "Calculated moments can open a gap as narrow as this crystal's in one that is really a metal, as r²SCAN's do in TaSe₂, though a real gap may also be wider."]}}